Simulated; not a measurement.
{"material": "A free film of wurtzite (P6₃mc) GaN with (11-20) faces, 10 layers of cations thick, at its crystal's own lattice, bare", "series": ["A free film of a compound in the phase wurtzite (P6₃mc) with (11-20) faces, 10 layers of cations thick, at its crystal's own lattice, bare. What changes is the compound.", "A free film of GaN, about 1.5 nm thick, at its crystal's own lattice, bare. What changes is the phase and its face.", "A free film of wurtzite (P6₃mc) GaN with (11-20) faces, at its crystal's own lattice, bare. What changes is the thickness.", "A free film of wurtzite (P6₃mc) GaN with (11-20) faces, 10 layers of cations thick, bare. What changes is the strain.", "A free film of wurtzite (P6₃mc) GaN with (11-20) faces, 10 layers of cations thick, at its crystal's own lattice, with both faces ended alike. What changes is the ending."], "method": "Plane-wave PAW DFT in VASP 6.6.1, with static nuclei and a 600 eV cutoff, on a neutral periodic film of Ga20N20 with 14 Å of vacuum and a dipole correction. It was cut from the crystal's r²SCAN+rVV10 structure (indexed on a cell of 3.185, 3.185 and 5.188 Å at 90.0°, 90.0° and 120.0°), with a face of 5.188 × 5.516 Å at 90.0°. Energies are on a 2×3 k-mesh that is shifted off Γ. Levels are on a 4×4 one with Γ, which can miss a band's edge, and so are HSE06's energies, as differences from r²SCAN+rVV10's. One-shot HSE06 is HSE06's energy and levels on r²SCAN+rVV10's orbitals, without self-consistency. There is no vibrational energy, substrate or electrode. The learned potential PET-MAD, with an electrostatic term of ours, relaxed 183 arrangements of a face on 1 cut between the layers of cations, with the inside held, and then 10 whole films. With its steps, r²SCAN+rVV10 relaxed 1 structure. No larger cell was searched, and no other phase unless the film fell into it. Every atom was free, with no symmetry. The other functionals' values are single points on that structure and on its crystal's. By our own marks, a film keeps its phase if at most a twentieth of its middle layers' bonds break, as few are new, and as vectors they lie within 0.28 Å of the crystal's on average. A bond that moves by over 1.2 Å counts as broken.", "known_errors": ["r²SCAN+rVV10's bare surface energies, as means over Wulff shapes, against 17 measured on oxides, nearly all by calorimetry on powders: 28% off on average (our mark is 25%), and 7 are too large in size; the changes between them are 79% off (mark 50%), and 37 of 49 go the right way. This missed our marks. The measurements disagree too: monoclinic ZrO2 has 3.45 J/m² by its heat of solution (Radha et al., 2009), and 1.93 by that of adsorbing water (Drazin and Castro, 2015).", "r²SCAN+rVV10's shifts of the outer atoms, against 18 from diffraction on TiO2, Al2O3, MgO and ZnO: 64% off on average (our mark is 40%), and 12 are too large in size; 16 of 18 have the right sign. This missed our marks.", "The crystals' ionisation energies in HSE06, one-shot or self-consistent, against 9 from photoemission on oxides and GaN: 7% off on average (our mark is 10%), and 3 are too large in size; the changes between them are 71% off (mark 50%), and 24 of 27 go the right way. This missed our marks.", "A search with twice the effort, from another seed, found a lower form, by over 0.02 J/m², in 0 of 40 bare films that keep their phase. The largest gain was 0.00 J/m², or 0% of their mean surface energy.", "The records give the forms so found, but a film with no such start may have missed as much.", "In PBEsol, Quantum ESPRESSO's energies for each area differ from VASP's by 1.1% on average, in 82 of our bare films.", "On average over the 22 of our bare GaN films that had both, one-shot HSE06 differs from self-consistent HSE06 by 0.2% in the energy for each area, +0.15 eV (+2.4%) in the ionisation energy and -0.00 eV (-0.1%) in the gap."], "thickness_at_the_crystal's_density_nm": 1.59, "r²SCAN+rVV10_phase": "Of the 48 bonds that its middle has as cut, it has broken 0, and it has made 0 new. As vectors they lie 0.01 Å from the crystal's. The coordination there is 4.0. So it keeps its phase.", "energies": {"about": "The film's energy over that of its crystal, for the area of its two faces, so it's their mean.", "surface_energy_J_per_m2": {"r²SCAN+rVV10": 2.192, "r²SCAN": 1.963, "PBEsol": 1.864, "LDA": 2.041, "one-shot HSE06": 1.874, "spread_as_percent_of_the_main_value": 15}, "the_compound's_usual_phase": "wurtzite (P6₃mc)", "the_film's_energy_over_that_phase's_crystal_meV_per_cation": {"r²SCAN+rVV10": 391.5, "r²SCAN": 350.7, "PBEsol": 333.0, "LDA": 364.6, "one-shot HSE06": 334.8}}, "r²SCAN+rVV10_stress": {"about": "The film's stress beyond its crystal's, as the mean of its two faces. It's positive where a face would shrink, and x is along the cell's first axis.", "surface_stress_N_per_m": {"xx": -0.83, "yy": -0.75, "xy": 0.0}}, "r²SCAN+rVV10_polarisation": {"cations'_mean_shift_against_the_anions_along_x_y_and_the_normal_A": {"in_the_crystal": [0.64, 0.0, 0.0], "in_the_film's_middle": [0.64, 0.0, 0.0]}, "about_that_shift": "The film's is the crystal's, plus the mean change in each middle cation's offset from the centre of the 5 anions that are its nearest in the unstrained crystal.", "that_shift_in_the_middle_along_the_crystal's_as_percent_of_it": 100}, "levels_eV": {"the_top's_vacuum_over_the_bottom's": {"r²SCAN+rVV10": 0.0, "r²SCAN": 0.0, "PBEsol": 0.0, "LDA": 0.0}, "about_the_edges": "Against the vacuum beside each face. The film's own edges are its last filled and first empty levels, wherever in the film they lie. The crystal's edges are those of the bulk, placed by the mean potential at the middle layers' cations, so they leave out surface states and confinement.", "the_film's_own_edges": {"r²SCAN+rVV10": {"top": {"ionisation_energy": 6.1, "electron_affinity": 3.92}, "bottom": {"ionisation_energy": 6.1, "electron_affinity": 3.92}, "gap": 2.17}, "one-shot HSE06": {"top": {"ionisation_energy": 6.65, "electron_affinity": 3.6}, "bottom": {"ionisation_energy": 6.65, "electron_affinity": 3.6}, "gap": 3.05}}, "the_crystal's_edges": {"r²SCAN+rVV10": {"top": {"ionisation_energy": 6.08, "electron_affinity": 3.8}, "bottom": {"ionisation_energy": 6.08, "electron_affinity": 3.79}, "gap": 2.28}, "one-shot HSE06": {"top": {"ionisation_energy": 6.63, "electron_affinity": 3.47}, "bottom": {"ionisation_energy": 6.62, "electron_affinity": 3.47}, "gap": 3.16}}}, "r²SCAN+rVV10_structure": {"about": "Coordinations are Hoppe's effective ones, with their weighted bond lengths. An anion's charge is Bader's, with its hydrogens'. A face's anions are those down to 1.2 Å under its outer layer of cations.", "space_group_within_0.05_A": "Pca2_1", "its_cut_leaves_two_like_faces": true, "the_crystal": {"coordination": 4.0, "bond_A": 1.949, "bader_charge_e": 1.62, "anions": ["2 N on 4 cations at 1.95 Å, -1.62 e"]}, "layers_of_cations_from_the_top": {"coordination": [3.0, 4.0, 4.0, 4.0, 4.0, 4.0, 4.0, 4.0, 4.0, 3.0], "bond_A": [1.869, 1.945, 1.954, 1.947, 1.948, 1.948, 1.947, 1.954, 1.945, 1.869], "bader_charge_e": [1.52, 1.62, 1.61, 1.62, 1.62, 1.62, 1.62, 1.61, 1.62, 1.52]}, "spacings_between_them_A": [1.338, 1.657, 1.572, 1.598, 1.587, 1.598, 1.572, 1.657, 1.338], "their_changes_from_the_crystal's_percent": [-16.0, 4.1, -1.2, 0.3, -0.3, 0.3, -1.3, 4.1, -16.0], "each_face's_anions_and_any_foreign_ones_inside": {"top": ["2 N on 3 cations at 1.87 Å, -1.53 e"], "bottom": ["2 N on 3 cations at 1.87 Å, -1.53 e"]}, "cell_A": [[5.188, 0.0, 0.0], [0.0, 5.516, 0.0], [0.0, 0.0, 28.3]], "fractional_positions": {"N": "0.8742 0.1694 0.7535; 0.3743 0.8305 0.7535; 0.8764 0.6664 0.6972; 0.3764 0.3335 0.6972; 0.8787 0.1683 0.6407; 0.3787 0.8315 0.6407; 0.8781 0.6666 0.5843; 0.3781 0.3333 0.5843; 0.8788 0.1668 0.5281; 0.3788 0.8330 0.5281; 0.8792 0.6667 0.4719; 0.3792 0.3330 0.4719; 0.8793 0.1665 0.4157; 0.3793 0.8332 0.4157; 0.8804 0.6682 0.3593; 0.3804 0.3315 0.3593; 0.8784 0.1662 0.3028; 0.3784 0.8334 0.3028; 0.8763 0.6692 0.2465; 0.3763 0.3304 0.2465", "Ga": "0.0244 0.8663 0.7459; 0.5244 0.1337 0.7459; 0.0003 0.3360 0.6986; 0.5003 0.6640 0.6986; 0.0017 0.8344 0.6401; 0.5017 0.1655 0.6401; 0.0015 0.3333 0.5845; 0.5015 0.6666 0.5845; 0.5023 0.1662 0.5280; 0.0023 0.8336 0.5280; 0.5027 0.6662 0.4720; 0.0027 0.3336 0.4720; 0.5027 0.1665 0.4155; 0.0027 0.8332 0.4155; 0.5035 0.6654 0.3599; 0.0035 0.3342 0.3599; 0.5024 0.1638 0.3014; 0.0024 0.8358 0.3014; 0.5264 0.6335 0.2541; 0.0265 0.3661 0.2541"}}, "run_times": ["a crystal's r²SCAN+rVV10 relaxation in VASP, with steps from PET-MAD (4 atoms): 391 s on 8 vCPUs (AMD EPYC).", "a search of the faces with the learned potential PET-MAD, 2 runs (40 atoms): 118 to 151 s each on 16 vCPUs (AMD EPYC).", "a film's r²SCAN+rVV10 relaxation in VASP, with steps from PET-MAD (40 atoms): 1,144 s on 16 vCPUs (AMD EPYC).", "a film's single points in VASP, in r²SCAN+rVV10, r²SCAN, PBEsol and the LDA, with Bader's charges by critic2 (40 atoms): 1,073 s on 16 vCPUs (Intel Xeon).", "a film's one-shot HSE06 single point in VASP, after one in r²SCAN+rVV10 (40 atoms): 1,998 s on 16 vCPUs (AMD EPYC).", "a crystal's single points in VASP, in r²SCAN+rVV10, r²SCAN, PBEsol and the LDA, with Bader's charges by critic2, 2 runs (4 atoms): 211 to 286 s each on 8 vCPUs (AMD EPYC).", "a crystal's one-shot HSE06 single point in VASP, after one in r²SCAN+rVV10, 2 runs (4 atoms): 320 to 599 s each on 8 vCPUs (AMD EPYC)."]}